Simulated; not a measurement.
{"formula": "Ag2AtF·H2O", "space_group": "P2_1", "property": "electric field gradients and quadrupole couplings", "method": {"name": "r²SCAN+rVV10", "program": "dft", "known_error": "In our tests on 74 crystals, 83 quadrupole couplings of various elements lay typically 10% from the measured ones, and within 25% four times in five, though small ones can be far off."}, "notes": ["The gradients are for atoms at rest. Vzz is the tensor's principal value of largest size. A coupling is the size of eQVzz/h, for the isotope's tabulated quadrupole moment Q (Stone, IAEA, INDC(NDS)-0833, 2021). A site's number counts its element's sites in the structure's order.", "Spin–orbit coupling is left out, which can move the gradients at and beside At. In our tests it moved some heavy elements' by next to nothing, and Bi's in Bi₂Se₃ by over half.", "We haven't compared a gradient at At with measurement, so the known error doesn't cover it.", "Our tests had no ²H. Where water or a CH₃, NH₃ or NH₄ group turns, a measured coupling is an average, and can be far smaller.", "The remaining notes are on the crystal's structure and ground state.", "Nearly all the compounds of At from which the hull is built are copies of like elements' compounds, so a missing competing phase is likelier than usual.", "Spin–orbit coupling, left out unless a result names it, is strong in At. In our r²SCAN tests it raised four astatides' formation energies by 0.2 eV per At atom, lowered KAtF₄'s by as much, and narrowed the astatides' gaps by up to 0.9 eV.", "The ground state's two gaps alone don't show whether spin–orbit coupling has inverted the bands.", "r²SCAN+rVV10 puts Cu's and Ag's filled d levels too high, so such a compound's gap is typically 0.6 to 1.1 eV too narrow, and can close.", "With spin–orbit coupling a gap in r²SCAN+rVV10 is usually too narrow, unless the bands are inverted, so it needn't be nearer the real one than the gap without."], "caution": "Some of these results are doubtful; see the notes after them.", "structure": {"cell": {"a": 4.716, "b": 7.906, "c": 6.086, "beta": 96.77}, "sites": [["Ag", "2a", -0.0144, 0, 0.2108], ["Ag", "2a", 0.0708, 0.1328, 0.7944], ["O", "2a", 0.2494, 0.4807, 0.4775], ["H", "2a", 0.2886, 0.3582, 0.4612], ["H", "2a", 0.434, 0.5436, 0.4974], ["At", "2a", 0.3529, 0.8044, -0.0304], ["F", "2a", 0.2969, 0.1575, 0.4748]], "relaxed_in": "r²SCAN+rVV10", "starting_structure": "a guess, made by putting other elements into another crystal's structure, with its cell estimated from like compounds, by learned potentials and a fit to DFT's volumes"}, "values": {"sites": {"Ag1": {"Vzz_1e21_V_per_m2": -6.72, "asymmetry": 0.3}, "Ag2": {"Vzz_1e21_V_per_m2": 4.99, "asymmetry": 0.88}, "O": {"Vzz_1e21_V_per_m2": -9.47, "asymmetry": 0.98, "isotope": "17O", "quadrupole_coupling_size_MHz": 5.86, "highest_NQR_line_MHz": 1.56}, "H1": {"Vzz_1e21_V_per_m2": 2.93, "asymmetry": 0.1, "isotope": "2H", "quadrupole_coupling_size_MHz": 0.202, "highest_NQR_line_MHz": 0.157}, "H2": {"Vzz_1e21_V_per_m2": 2.75, "asymmetry": 0.11, "isotope": "2H", "quadrupole_coupling_size_MHz": 0.19, "highest_NQR_line_MHz": 0.148}, "At": {"Vzz_1e21_V_per_m2": -59.5, "asymmetry": 0.73}, "F": {"Vzz_1e21_V_per_m2": 1.47, "asymmetry": 0.65}}}, "ground_state": {"method": "r²SCAN+rVV10", "program": "dft", "energy_above_hull_meV_per_atom": 0, "magnetic_order": "none"}, "notes_on_the_results": {"notes": ["By Löwdin's projections, O's p orbital along the axis of Vzz holds 1.90 electrons, and the two across it 1.61 each on average. These counts move charge from anions to cations, so they compare only between sites with like neighbours, and to about 0.03 electron. In our tests such counts followed large changes of a gradient, but not always those of about 10%.", "Where the asymmetry is near 1, Vzz's sign and axis say little.", "The remaining notes are on the crystal's structure and ground state.", "The crystal's relaxation moved far from the starting structure.", "The crystal's strongest bonds, judged by their lengths, formed layers before its relaxation, and now form a three-dimensional network."]}, "run_times": {"this_property": ["r²SCAN+rVV10 single point with electric field gradients (14 atoms, 168 k-points): 23 s on 16 vCPUs (Intel Xeon).", "r²SCAN+rVV10 single point (14 atoms, 168 k-points): 27 s on 16 vCPUs (Intel Xeon).", "Together these used 13 vCPU-minutes."]}}